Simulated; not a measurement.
{"formula": "Ti4MoMn5", "space_group": "P4/mmm", "property": "magnetocrystalline anisotropy and orbital moments", "method": {"name": "r²SCAN with spin–orbit coupling, in the projected form, by second variation, summed by tetrahedra", "program": "dft", "known_error": "On 20 ferromagnetic metals in our tests, given their measured structures and orders, it had the measured easy direction for 16 and the anisotropy constant within a factor of two for 10, but another order can reverse its sign. r²SCAN has no unique form for spins that can tilt. On 60 random magnets with small cells, in the DFT code but with smearing, older PAW data and coarser k-meshes, the spin–orbit part in its multicollinear form, which we trust less, differed from the projected form's by a median of 21%, and had the other sign for 6. In the projected form, second variation came within 10% of self-consistent runs for 56 of the 58 of those that had both."}, "notes": ["The anisotropy is for 0 K, and includes the dipolar energy. We haven't tested the orbital moments against measurements.", "The remaining notes are on the crystal's structure and ground state.", "r²SCAN can give a metal moments that are too large, or that the real one lacks, and can choose the wrong order."], "caution": "The crystal's structure or ground state is in some doubt; see the notes after the results.", "values": {"anisotropy_constant_MJ_per_m3": -0.046, "anisotropy_energy_meV_per_magnetic_atom": -0.013, "easy_plane_at_right_angles_to": "c", "direction_is_clear_of_the_k_point_error": true, "orbital_moments_μB": {"spins along c": {"Ti1": -0.004, "Ti2": -0.009, "Mn1": 0.009, "Mn2": 0.004, "Mn3": 0.013}, "spins along a": {"Ti1": -0.006, "Ti2": -0.009, "Mn1": 0.009, "Mn2": 0.002, "Mn3": 0.012}}}, "structure": {"cell": {"a": 2.984, "c": 15.004}, "sites": [["Ti", "2g", 0, 0, 0.1975], ["Ti", "2g", 0, 0, 0.3959], ["Mo", "1a", 0, 0, 0], ["Mn", "1d", 0.5, 0.5, 0.5], ["Mn", "2h", 0.5, 0.5, 0.0961], ["Mn", "2h", 0.5, 0.5, 0.2984]], "relaxed_in": "r²SCAN", "starting_structure": "a calculated one from the Alexandria database"}, "ground_state": {"method": "r²SCAN", "program": "dft", "energy_above_hull_meV_per_atom": null, "magnetic_order": "antiferromagnetic", "kind_of_order_is_decided_in_this_method": false}, "notes_on_the_results": {"notes": ["In the calculated order, spins are parallel out to 8.50 Å, and opposed in 1/5 of the Mn3–Mn3 pairs at 8.95 Å and in none of the Mn1–Mn3 pairs at 8.96 Å. That leaves out the Mn atoms with smaller moments. An element's sites are numbered as they come in the structure. The real crystal's pattern can be another.", "Spin–orbit coupling is added to the collinear state by second variation. In r²SCAN the spin moments within atomic spheres are Ti1 ±0.38, Ti2 ±0.71, Mn1 ±2.26, Mn2 ±0.21, Mn3 ±1.52 μB. The magnetic atoms are taken to be those of Mn1 and Mn3.", "The spins lie in the plane at right angles to c. Along c they cost 0.0128 meV per magnetic atom more, so K = −0.046 MJ/m³, to within about 0.004 from the k-points and how they are summed.", "In meV per magnetic atom, the energy along a less that along c is made of −0.0002 from spin–orbit coupling in second variation with smearing, +0.0022 from removing the smearing and −0.0149 from the dipolar fields between the atoms (without a sample's shape). Half the change in each element's spin–orbit energy is Ti −0.0008, Mo +0.0031, Mn −0.0024. That splits what two elements cause together equally between them, and would add up to the first part if second order were exact. The shares leave out what removing the smearing adds, so they are at best a rough guide to which element causes the anisotropy.", "Orbital moments are means over a site's atoms, projected on orthogonalised (Löwdin) atomic orbitals, in second variation, and positive where parallel to the atom's spin.", "The dipolar part is summed over the spin density of the run without spin–orbit coupling. It leaves out each atom's field on itself, taking an atom to be all the points that lie nearest to it. With touching spheres as the atoms, it would be −0.0148 meV per magnetic atom, in place of −0.0149.", "In its projected form, r²SCAN sees the spin density only along the direction that is being tested, so a tilt of the spins away from that direction has no exchange field.", "The finest k-mesh has 1,296 points. The directions' energies are summed on it by tetrahedra, which have no smearing but converge more slowly with the k-mesh. The density, the spin and orbital moments and the elements' shares have a Gaussian smearing of 0.1 eV. The PAW data and the cutoff, of 528 eV, are the defaults of the DFT code.", "The remaining notes are on the crystal's structure and ground state.", "The magnetic order is undecided, since the lowest states are too close to rank with confidence.", "The energy above the hull isn't given."]}, "run_times": {"this_property": ["r²SCAN single point (20 atoms, 162 k-points, spin-polarised): 40 s on 8 vCPUs (Intel Xeon).", "NumPy and SciPy, dipolar sum over the spin density: 9 s on 8 vCPUs (Intel Xeon).", "r²SCAN single point with force-theorem magnetic anisotropy, continued from the converged state, 2 runs (20 atoms, 162 k-points, spin-polarised): 1.9 min and 5.4 min (1,296-point k-mesh for the non-self-consistent bands) on 8 vCPUs (Intel Xeon).", "Together these used 65 vCPU-minutes."]}}